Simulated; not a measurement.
{"formula": "Ba6SnNb4O18", "space_group": "R-3m", "property": "point defect", "of": {"defect": "O vacancy", "site": ["O", "18h", 0.1634, 0.8366, 0.5313]}, "method": {"name": "r²SCAN supercell at one k-point, searched from several starting structures in PBEsol, relaxed in VASP, given its energies by single points in our DFT code, corrected for its size, and set against HSE06's band edges", "program": "VASP 6.6.1 for the supercells' structures, with our DFT code for their energies, our DFT code for the band edges and the permittivity, and pydefect 0.10.1 for the correction", "known_error": "Seven anion vacancies' levels were 0.6 eV from measured ones on average; formation energies were 0.5 eV off for Schottky and Frenkel pairs, nearly all in halides, and a like calculation of neutral oxygen vacancies was 0.8 eV off. All those tests but the oxygen vacancies' had VASP's energies for the supercells, and not our DFT code's. The cells weren't relaxed again in our DFT code, which would usually change the energies only slightly. A capture's relaxation and emission peak are more sensitive to that."}, "notes": ["In such a compound of Nb, HSE06's gap may be too wide as well as too narrow, and the levels' depths err with it. The edges' error also passes into the formation energies of charged states, and of those with a shallow or localised carrier.", "The remaining notes are on the crystal's structure and ground state.", "In a wide-gap oxide of Ti, V, Nb, Ta, Mo or W, the gap in r²SCAN is typically 0 to 15% below the measured edge of absorption, by our tests."], "caution": "Some of these results are doubtful; see the notes after them.", "structure": {"cell": {"a": 5.816, "c": 42.607}, "sites": [["Ba", "6c", 0, 0, 0.086], ["Ba", "6c", 0, 0, 0.1864], ["Ba", "6c", 0, 0, 0.3614], ["Sn", "3a", 0, 0, 0], ["Nb", "6c", 0, 0, 0.2762], ["Nb", "6c", 0, 0, 0.4492], ["O", "18h", 0.1635, 0.8365, 0.6944], ["O", "18h", 0.1636, 0.8364, 0.2521], ["O", "18h", 0.1634, 0.8366, 0.5313]], "relaxed_in": "r²SCAN", "starting_structure": "a calculated one from the Materials Cloud three-dimensional crystals database, as copied in the data set Massive Atomic Diversity"}, "values": {"host_band_gap_eV": 4.76, "stable_charges": [2, 1, 0], "further_charges_may_be_stable": true, "transition_levels": [{"charges": "+2/+1", "above_valence_band_eV": 3.71, "below_conduction_band_eV": 1.05}, {"charges": "+1/0", "above_valence_band_eV": 4.19, "below_conduction_band_eV": 0.58}], "formation_energy_with_fermi_level_at_valence_band_top_eV": {"+2": -5.17, "+1": -1.47, "0": 2.72}, "formation_energy_with_fermi_level_in_mid_gap_eV": -0.41, "growth_for_these_energies": {"favours_the_defect": "most", "chemical_potentials_from_elements_at_0_K_eV": {"O": -3.31}, "in_equilibrium_with": ["elemental Sn", "solid Ba₅Nb₄O₁₅ from the Materials Project", "solid Ba₂SnO₄ from the Materials Project"]}, "opposite_growth": {"chemical_potentials_from_elements_at_0_K_eV": {"O": -1.1}, "in_equilibrium_with": ["O₂ gas at 1000 K and 1 bar"], "adds_to_formation_energy_eV": 2.21}, "unpaired_electrons": {"+2": 0, "+1": 1, "0": 0}, "capture_of_a_carrier": {"charge_before": 1, "captures": "hole", "zero_phonon_line_eV": 3.71, "relaxation_energy_eV": 1.09, "mean_phonon_energy_meV": 65, "huang_rhys_factor": null, "classical_barrier_to_nonradiative_capture_eV": null, "emission_peak_if_radiative_eV": 2.62, "emission_width_at_300_K_eV": 0.68}}, "ground_state": {"method": "r²SCAN", "program": "our DFT code", "energy_above_hull_meV_per_atom": 0, "magnetic_order": "none"}, "notes_on_the_results": {"notes": ["Charges from +2 to 0 were calculated, in a supercell of 87 atoms whose images lie 10.1 Å apart. There, at one mean-value k-point, away from Γ, VASP relaxed six defect structures with PBEsol, and then, with r²SCAN, the best at each charge that the defect held. A relaxation stops, often at its first step in the second functional, once it is predicted to gain under 4 meV more in the first or 8 meV in the second, and that gain is counted. One that runs out of steps may have up to 50 meV left. The size correction (after Kumagai and Oba) uses a static permittivity of 20 to 37 by axis. Of three sites it is on the one that is lowest at a charge of +2, by 0.87 and 1.02 eV in PBEsol. Its other charges were started only there, and on another site its levels may differ.", "Aligned by the mean electrostatic potential, HSE06's valence-band top lies 0.74 eV below r²SCAN's, and its conduction-band bottom 0.31 eV above r²SCAN's, whose gap is 3.72 eV with the supercell's settings. These values leave out spin–orbit coupling, which narrows the ground state's gap by 0.02 eV. Unless it is said below, a deep level stays put while those edges move, so its depth changes by that edge's shift.", "The formation energies and levels are from single points in our DFT code with r²SCAN, at the same k-point, on the structures that VASP relaxed: the perfect cell's and the defect's at charges of +2, +1 and 0. The elements' energies are our DFT code's too, as the chemical potentials are. The structures, the spins, the orbitals that decide which states count and the relaxation that follows a capture are VASP's. So are r²SCAN's own gap and band edges above, and the energy by which the perfect crystal traps a carrier, which therefore compares only roughly with the energies here.", "At a charge of +2, its nearest Nb (at first 1.84 Å away) moves about 0.3 Å outwards. At a charge of +1, with one unpaired electron and 63% of the atoms' spin on one Nb, its nearest Nb (at first 1.84 Å away) moves about 0.2 Å outwards. At a charge of 0, its nearest Nb (at first 1.84 Å away) moves about 0.2 Å outwards.", "At a charge of +1 the defect can capture a hole from the valence-band top, which frees 3.71 eV. The atoms then move, by 2.5 amu^½ Å in mass-weighted distance, and give 1.09 eV to phonons, so the emission peaks at 2.62 eV. Of that relaxation, 0.39 eV is the correction for the cell's size, mostly for the ions' polarisation beyond it. The motion and its forces are only those within the cell. By the forces that set off that motion, the phonons' mean energy is 65 meV. That makes the band 0.63 eV wide at half its height in the cold, and 0.68 eV at 300 K. The classical barrier to capture and the Huang–Rhys factor are too sensitive to the small forces that were left on the initial structure to be given. Any error in HSE06's gap passes into these energies. Stiff modes rule the phonons' mean energy, so a Huang–Rhys factor made from it would be a lower bound. The hole is taken from its band's edge, though by this method it first traps itself in this crystal, by 0.61 eV, which would lower the zero-phonon line by as much. In our tests in GaN, this method's emission peaks were 0.15 to 0.9 eV too low.", "No run was made at a negative charge, since the search stops where PBEsol shows no level of the defect's own for more electrons, so such a state isn't ruled out.", "O₂ is taken as no richer than at 1000 K and 1 bar, and all else is at 0 K. With the Fermi level less than 2.59 eV above the valence-band top its energy is below zero, so it would form until it had pushed the Fermi level back."]}, "run_times": {"this_property": ["Our DFT code, r²SCAN single point (29 atoms, 32 k-points): 14 s on 4 vCPUs (AMD EPYC).", "Our DFT code, HSE06 single point with band energies (29 atoms, 16 k-points, bands at 5 k-points): 3.0 min on 16 vCPUs (AMD EPYC).", "Our DFT code, r²SCAN single point with band energies (29 atoms, 50 k-points, bands at 4 k-points): 18 s on 4 vCPUs (AMD EPYC).", "Our DFT code, r²SCAN DFPT Γ-point phonons, permittivity and Born charges with their ground state (29 atoms, 32 k-points, further k-points of its own for the field's response): 1.8 min on 16 vCPUs (AMD EPYC).", "pydefect, finite-size charge corrections, 9 runs: 2 to 3 s each on 4 vCPUs (AMD EPYC), summing to 22 s.", "Our DFT code, r²SCAN single point, 4 runs (1 k-point): from 42 s (86 atoms) to 93 s (87 atoms) on 4 vCPUs (Intel Xeon), summing to 4.3 min.", "Its runs, timed or not, include those on the perfect crystal, and any on an element, but not those behind its hull of competing phases."]}}